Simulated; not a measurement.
{"formula": "Ba4PbBr3", "space_group": "I4/mmm", "property": "relaxed structure and formation energy", "method": {"name": "r²SCAN+rVV10", "program": "our DFT code"}, "notes": ["A learned potential took the relaxation's first steps, and DFT finished it. No distortion of lower symmetry was looked for, except any that an order of spins or orbitals brings, so the crystal may be unstable against one.", "The values with spin–orbit coupling rest on a further run, with no atom moved. All the others leave it out. In our tests on six compounds, our DFT code and VASP differed by 0.01 eV per atom on average in the coupling's effect on the formation energy.", "The hull is built from a list of measured and predicted phases of these elements, in the same method. Most of those were relaxed by a learned potential and then loosely by DFT, which in a few left the potential's cell as it was.", "Without spin–orbit coupling, which lowers free atoms of Tl, Pb, Bi and Po, the cohesive energy is too high.", "The states at the Fermi level are averaged over about 0.1 eV.", "A label such as Ba1 counts that element's sites, in the structure's order.", "The formation energy is relative to bcc Ba, fcc Pb and solid Br₂.", "Our list of phases has no other structure of this formula, so none was compared."], "structure": {"cell": {"a": 6.785, "c": 13.538}, "sites": [["Ba", "4c", 0, 0.5, 0], ["Ba", "4e", 0, 0, 0.2489], ["Pb", "2a", 0, 0, 0], ["Br", "2b", 0, 0, 0.5], ["Br", "4d", 0, 0.5, 0.25]], "relaxed_in": "r²SCAN+rVV10", "before_relaxation": {"source": "a calculated one from the Alexandria database", "space_group": "I4/mmm", "cell": {"a": 6.893, "c": 13.774}, "sites": [["Ba", "4c", 0, 0.5, 0], ["Ba", "4e", 0, 0, 0.2476], ["Pb", "2a", 0, 0, 0], ["Br", "2b", 0, 0, 0.5], ["Br", "4d", 0, 0.5, 0.25]]}}, "values": {"formation_energy_eV_per_atom": -1.701, "energy_above_hull_meV_per_atom": 17, "cohesive_energy_eV_per_atom": 3.76, "band_gap_eV": 0.0, "states_at_fermi_level_per_eV_per_atom": 0.33, "unenhanced_sommerfeld_coefficient_mJ_per_K2_per_mol_of_atoms": 0.79, "density_g_per_cm3": 5.31, "volume_Å3_per_atom": 38.96, "magnetic_order": "none", "formation_energy_with_spin_orbit_eV_per_atom": -1.711, "band_gap_with_spin_orbit_eV": 0.0, "states_at_fermi_level_with_spin_orbit_per_eV_per_atom": 0.35, "dimensions_of_bonding": 3, "is_polar": false, "nearest_neighbours_Å": {"Ba–Pb": 3.37, "Ba–Br": 3.38}, "neighbours": {"Ba1": "4 Br (2 at 3.38 and 2 at 3.39 Å) and 2 Pb at 3.39 Å", "Ba2": "1 Pb at 3.37 Å and 5 Br (4 at 3.39 and 1 at 3.40 Å)", "Pb": "6 Ba (2 at 3.37 and 4 at 3.39 Å) [octahedron]", "Br1": "6 Ba (4 at 3.39 and 2 at 3.40 Å)", "Br2": "6 Ba (2 at 3.38 and 4 at 3.39 Å)"}, "lowest_mixture_of_other_formulas": [{"formula": "BaBr2", "space_group": "Pnma", "share_of_atoms": 0.562, "formation_energy_eV_per_atom": -2.556, "structure_is_from": "the Materials Project"}, {"formula": "Ba2Pb", "space_group": "Pnma", "share_of_atoms": 0.375, "formation_energy_eV_per_atom": -0.746, "structure_is_from": "the Materials Project"}, {"formula": "Ba", "share_of_atoms": 0.062}], "energy_above_that_mixture_meV_per_atom": 17}, "notes_on_the_results": {"notes": ["Through its 4 Br, Ba1 shares edges with 4 Ba, and corners with 12 Ba (Ba–Br–Ba 90 to 180°). Through its 5 Br, Ba2 shares edges with 8 Ba, and corners with 9 Ba (Ba–Br–Ba 90 to 180°). That count leaves out Pb.", "The relaxed crystal is itself among the listed phases, one from Alexandria.", "No lower state came from starting with parallel or opposed spins."], "on_the_method": {"known_error": "On compounds with a large volume per atom in our tests, it missed measured formation enthalpies by 0.06 eV per atom and volumes by 1.7% on average. Its competing phases and elements may have used any of our builds. Put on one zero, their energies agreed within 0.13 meV per atom in nine of ten, but about one magnetic run in fifty ended in another state."}}, "run_times": {"relaxation_and_ground_state": ["The learned potential PET-MAD, first guess at the structure, which DFT may not use (8 atoms): 16 s on 4 vCPUs (AMD EPYC).", "Our DFT code, r²SCAN+rVV10 single point, 6 runs (8 atoms): from 11 s (128 k-points, light settings) to 26 s (147 k-points, spin-polarised, light settings) on 4 vCPUs (Intel Xeon), summing to 1.8 min.", "Our DFT code, r²SCAN+rVV10 single point, 4 runs (16 atoms, 64 k-points, spin-polarised, light settings): 12 to 22 s each on 16 vCPUs (Intel Xeon), summing to 64 s.", "Our DFT code, r²SCAN+rVV10 relaxation, 2 runs (8 atoms): 12 s (147 k-points, 5 steps) and 16 s (288 k-points, 4 steps) on 16 vCPUs (Intel Xeon).", "Our DFT code, r²SCAN+rVV10 single point with band energies (8 atoms, 147 k-points, bands at 90 k-points): 21 s on 16 vCPUs (Intel Xeon).", "Our DFT code, r²SCAN+rVV10 single point with density of states (8 atoms, 75 k-points, 600-point k-mesh for the density of states): 10 s on 16 vCPUs (Intel Xeon).", "Our DFT code, r²SCAN+rVV10+SOC single point with density of states (8 atoms, 75 k-points, 600-point k-mesh for the density of states): 36 s on 16 vCPUs (Intel Xeon).", "Together these used 51 vCPU-minutes."]}}